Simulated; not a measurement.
{"formula": "TiV5", "space_group": "C2/m", "property": "relaxed structure and formation energy", "method": {"name": "r²SCAN", "program": "dft", "known_error": "On magnetic metals in our tests, it missed measured formation enthalpies by 0.08 eV per atom and volumes by 2% on average. Its competing phases and elements may have used any of our builds. Put on one zero, their energies agreed within 0.13 meV per atom in nine of ten, but about one magnetic run in fifty ended in another state."}, "notes": ["A learned potential took the relaxation's first steps, and DFT finished it. No distortion of lower symmetry was looked for, except any that an order of spins or orbitals brings, so the crystal may be unstable against one.", "The hull is built from a list of measured and predicted phases of these elements, in the same method. Most of those were relaxed by a learned potential and then loosely by DFT, which in a few left the potential's cell as it was.", "In our tests the cohesive energies of 22 transition metals missed by 0.4 eV per atom on average, and a compound carries its elements' errors in proportion.", "The states at the Fermi level are averaged over about 0.1 eV.", "A label such as V1 counts that element's sites, in the structure's order.", "The formation energy is relative to ω-Ti (lower in r²SCAN than its usual form) and bcc V.", "r²SCAN can give a metal moments that are too large, or that the real one lacks, and can choose the wrong order.", "r²SCAN's large moments on V made several metals' volumes over 5% too large in our tests."], "values": {"formation_energy_eV_per_atom": 0.003, "energy_above_hull_meV_per_atom": 11, "cohesive_energy_eV_per_atom": 4.67, "band_gap_eV": 0.0, "states_at_fermi_level_per_eV_per_atom": 0.89, "unenhanced_sommerfeld_coefficient_mJ_per_K2_per_mol_of_atoms": 2.09, "density_g_per_cm3": 5.81, "volume_Å3_per_atom": 14.42, "magnetic_order": "antiferromagnetic", "kind_of_order_is_decided_in_this_method": true, "net_moment_μB_per_formula_unit": 0.0, "dimensions_of_bonding": 3, "is_polar": false, "nearest_neighbours_Å": {"V–V": 2.6, "Ti–V": 2.65}, "neighbours": {"Ti": "14 V (8 at 2.65 to 2.71 and 6 at 3.04 to 3.05 Å)", "V1": "12 V at 2.64 to 3.06 Å and 2 Ti at 2.67 Å", "V2": "11 V at 2.60 to 3.13 Å and 3 Ti (2 at 2.65 and 1 at 3.05 Å)", "V3": "11 V (7 at 2.61 to 2.68 and 4 at 3.06 to 3.12 Å) and 3 Ti (1 at 2.71 and 2 at 3.04 Å)"}, "lowest_mixture_of_other_formulas": [{"formula": "TiV2", "space_group": "I4/mmm", "share_of_atoms": 0.5, "formation_energy_eV_per_atom": -0.016, "structure_is_from": "Alexandria"}, {"formula": "V", "share_of_atoms": 0.5}], "energy_above_that_mixture_meV_per_atom": 11}, "structure": {"cell": {"a": 9.353, "b": 4.263, "c": 5.334, "beta": 125.56}, "sites": [["Ti", "2a", 0, 0, 0], ["V", "2c", 0, 0, 0.5], ["V", "4i", 0.3332, 0, 0.6575], ["V", "4i", 0.3332, 0, 0.16]], "relaxed_in": "r²SCAN", "before_relaxation": {"source": "a calculated one from the Alexandria database", "space_group": "C2/m", "cell": {"a": 9.167, "b": 4.229, "c": 5.349, "beta": 125.53}, "sites": [["Ti", "2a", 0, 0, 0], ["V", "2c", 0, 0, 0.5], ["V", "4i", 0.3231, 0, 0.6441], ["V", "4i", 0.3411, 0, 0.1675]]}}, "notes_on_the_results": {"notes": ["Another structure of this formula, one from Alexandria in space group P-1, lies 28 meV per atom above the crystal."]}, "run_times": {"relaxation_and_ground_state": ["The learned potential PET-OMat, first guess at the structure, which DFT may not use (6 atoms): 9 s on 4 vCPUs (AMD EPYC).", "r²SCAN single point (6 atoms, 120 k-points, spin-polarised): 2.9 min on 4 vCPUs (Intel Xeon).", "r²SCAN single point, 2 runs (6 atoms, spin-polarised, light settings): 95 s (560 k-points) and 1.7 min (576 k-points) on 16 vCPUs (AMD EPYC).", "r²SCAN relaxation, 6 runs (spin-polarised): from 10 s (6 atoms, 480 k-points, 6 steps) to 1.7 min (12 atoms, 576 k-points, 6 steps) on 16 vCPUs, summing to 4.1 min.", "r²SCAN single point, 14 runs (6 atoms, light settings): from 19 s to 2.4 min (both of those: 576 k-points, spin-polarised) on 4 vCPUs (Intel Xeon), summing to 14 min.", "r²SCAN single point, 24 runs (spin-polarised): from 8 s to 55 s (both of those: 12 atoms, 288 k-points, light settings) on 16 vCPUs, summing to 7.5 min.", "r²SCAN single point with band energies (12 atoms, 576 k-points, bands at 368 k-points, spin-polarised): 34 s on 16 vCPUs (AMD EPYC).", "Together these used 5.3 vCPU-hours."]}}